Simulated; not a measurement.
{"formula": "HgCd2Se2S", "space_group": "Cmc2_1", "property": "relaxed structure and formation energy", "method": {"name": "r²SCAN+rVV10", "program": "dft", "known_error": "On compounds with a large volume per atom in our tests, it missed measured formation enthalpies by 0.06 eV per atom and volumes by 1.7% on average. Its competing phases and elements may have used any of our builds. Put on one zero, their energies agreed within 0.13 meV per atom in nine of ten, but about one magnetic run in fifty ended in another state."}, "notes": ["A learned potential took the relaxation's first steps, and DFT finished it. No distortion of lower symmetry was looked for, except any that an order of spins or orbitals brings, so the crystal may be unstable against one.", "The values with spin–orbit coupling rest on a further run, with no atom moved. All the others leave it out.", "The hull is built from a list of measured and predicted phases of these elements, in the same method. Most of those were relaxed by a learned potential and then loosely by DFT, which in a few left the potential's cell as it was.", "Our list of phases has no other structure of this formula, so none was compared.", "Without spin–orbit coupling, a narrow gap in r²SCAN+rVV10 of a compound of Sb, Te, Hg or Tl can be too wide as well as too narrow."], "caution": "Some of these results are doubtful; see the notes after them.", "structure": {"cell": {"a": 12.792, "b": 7.381, "c": 6.971}, "sites": [["Hg", "4a", 0, 0.1589, 0], ["Cd", "8b", 0.162, 0.328, 0.4823], ["Se", "8b", 0.166, 0.3331, 0.8616], ["S", "4a", 0, 0.1644, 0.3664]], "relaxed_in": "r²SCAN+rVV10", "before_relaxation": {"source": "a calculated one from the Alexandria database", "space_group": "Cmc2_1", "cell": {"a": 12.998, "b": 7.502, "c": 7.08}, "sites": [["Hg", "4a", 0, 0.1588, 0], ["Cd", "8b", 0.1619, 0.3282, 0.4842], ["Se", "8b", 0.1663, 0.3332, 0.8635], ["S", "4a", 0, 0.1652, 0.3679]]}}, "values": {"formation_energy_eV_per_atom": -0.56, "energy_above_hull_meV_per_atom": 29, "cohesive_energy_eV_per_atom": 2.54, "band_gap_eV": 0.66, "gap_is_direct": true, "least_direct_gap_eV": 0.66, "density_g_per_cm3": 6.21, "volume_Å3_per_atom": 27.43, "magnetic_order": "none", "formation_energy_with_spin_orbit_eV_per_atom": -0.562, "band_gap_with_spin_orbit_eV": 0.59, "least_direct_gap_with_spin_orbit_eV": 0.59, "dimensions_of_bonding": 3, "is_polar": true, "nearest_neighbours_Å": {"Cd–S": 2.53, "Hg–S": 2.55, "Cd–Se": 2.64}, "neighbours": {"Hg": "2 S at 2.55 and 2.56 Å and 2 Se at 2.66 Å [HgS₂Se₂ tetrahedron, angles 106 to 112°]", "Cd": "1 S at 2.53 Å and 3 Se at 2.64 Å [CdSSe₃ tetrahedron]", "Se": "3 Cd at 2.64 Å and 1 Hg at 2.66 Å", "S": "2 Cd at 2.53 Å and 2 Hg at 2.55 and 2.56 Å"}, "lowest_mixture_of_other_formulas": [{"formula": "CdS", "space_group": "P6_3mc", "share_of_atoms": 0.333, "formation_energy_eV_per_atom": -0.786, "structure_is_from": "the Materials Project"}, {"formula": "CdSe", "space_group": "P6_3mc", "share_of_atoms": 0.333, "formation_energy_eV_per_atom": -0.726, "structure_is_from": "the Materials Project"}, {"formula": "HgSe", "space_group": "P3_221", "share_of_atoms": 0.333, "formation_energy_eV_per_atom": -0.254, "structure_is_from": "the Materials Project"}], "energy_above_that_mixture_meV_per_atom": 29}, "notes_on_the_results": {"notes": ["With a gap as narrow as this crystal's, r²SCAN+rVV10 can put the wrong valley lowest, as it does in Ge.", "Through its 2 Se and 2 S, Hg shares corners with 2 Hg (Hg–S–Hg 110°) and 10 Cd. Through its 3 Se and 1 S, Cd shares corners with 5 Hg and 7 Cd (Cd–S/Se–Cd 109 to 110°).", "The formation energy is relative to solid Hg, hcp Cd, trigonal Se and orthorhombic S₈.", "The HgSe in the mixture lies 24 meV per atom below its usual form, which is in space group F-43m (COD 9000047).", "No moments survive from a start with parallel spins.", "The band gap is direct, at Γ."]}, "run_times": {"relaxation_and_ground_state": ["The learned potential PET-MAD, first guess at the structure, which DFT may not use (12 atoms): 13 s on 4 vCPUs (Intel Xeon).", "r²SCAN+rVV10 single point, 4 runs (12 atoms): from 17 s (36 k-points, spin-polarised) to 37 s (120 k-points) on 4 vCPUs, summing to 96 s.", "r²SCAN+rVV10 relaxation (12 atoms, 60 k-points, 6 steps): 75 s on 4 vCPUs (Intel Xeon Platinum 8488C).", "r²SCAN+rVV10 single point with band energies, 2 runs (12 atoms, 72 k-points): 22 s (bands at 4 k-points) and 43 s (bands at 84 k-points) on 4 vCPUs.", "r²SCAN+rVV10+SOC single point with band energies (12 atoms, 36 k-points, bands at 9 k-points): 52 s on 4 vCPUs (AMD EPYC 9R45).", "Together these used 20 vCPU-minutes."]}}